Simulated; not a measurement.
{"formula": "LiPb2RhO6", "space_group": "P2_1/c", "property": "relaxed structure and formation energy", "method": {"name": "r²SCAN", "program": "dft", "known_error": "On oxides and halides in our tests, it missed measured formation enthalpies by 0.07 eV per atom and volumes by 1% on average. Its competing phases and elements may have used any of our builds. Put on one zero, their energies agreed within 0.13 meV per atom in nine of ten, but about one magnetic run in fifty ended in another state."}, "notes": ["A learned potential took the relaxation's first steps, and DFT finished it. No distortion of lower symmetry was looked for, except any that an order of spins or orbitals brings, so the crystal may be unstable against one.", "The values with spin–orbit coupling rest on a further run, with no atom moved. All the others leave it out. In our tests on four compounds of Pb, formation energies lay 0.12 eV per atom below measured enthalpies on average without the coupling, and 0.03 below with it.", "The hull is built from a list of measured and predicted phases of these elements, in the same method. Most of those were relaxed by a learned potential and then loosely by DFT, which in a few left the potential's cell as it was.", "In our tests the cohesive energies of 22 transition metals missed by 0.4 eV per atom on average, and a compound carries its elements' errors in proportion.", "Without spin–orbit coupling, which lowers free atoms of Tl, Pb, Bi and Po, the cohesive energy is too high.", "A label such as O1 counts that element's sites, in the structure's order.", "The formation energy is relative to bcc Li, fcc Pb, fcc Rh and O₂ molecules.", "Our list of phases has no other structure of this formula, so none was compared."], "caution": "Some of these results are doubtful; see the notes after them.", "structure": {"cell": {"a": 5.302, "b": 5.431, "c": 9.526, "beta": 121.42}, "sites": [["Li", "2a", 0, 0, 0], ["Pb", "4e", 0.2071, 0.0547, 0.7404], ["Rh", "2d", 0.5, 0, 0.5], ["O", "4e", 0.1457, 0.2028, 0.4348], ["O", "4e", 0.225, 0.7151, 0.42], ["O", "4e", 0.4076, 0.0695, 0.272]], "relaxed_in": "r²SCAN", "before_relaxation": {"source": "a calculated one from the Alexandria database", "space_group": "P2_1/c", "cell": {"a": 5.403, "b": 5.521, "c": 9.738, "beta": 121.5}, "sites": [["Li", "2a", 0, 0, 0], ["Pb", "4e", 0.2069, 0.0529, 0.7406], ["Rh", "2d", 0.5, 0, 0.5], ["O", "4e", 0.1508, 0.2053, 0.4352], ["O", "4e", 0.2249, 0.7188, 0.4206], ["O", "4e", 0.4095, 0.0667, 0.275]]}}, "values": {"formation_energy_eV_per_atom": -1.202, "energy_above_hull_meV_per_atom": 28, "cohesive_energy_eV_per_atom": 4.17, "band_gap_eV": 0.05, "gap_is_direct": false, "least_direct_gap_eV": 0.16, "density_g_per_cm3": 8.8, "volume_Å3_per_atom": 11.7, "magnetic_order": "none", "formation_energy_with_spin_orbit_eV_per_atom": -1.151, "band_gap_with_spin_orbit_eV": 0.07, "least_direct_gap_with_spin_orbit_eV": 0.17, "dimensions_of_bonding": 3, "is_polar": false, "nearest_neighbours_Å": {"Rh–O": 1.98, "Li–O": 2.02, "Pb–O": 2.21}, "neighbours": {"Li": "6 O (2 at 2.02, 2 at 2.08 and 2 at 2.39 Å) [LiO₆ octahedron, uneven bonds, angles 83 to 97°]", "Pb": "7 O (6 at 2.21 to 2.43 and 1 at 2.87 Å) [2 more O at 3.18 to 3.27 Å]", "Rh": "6 O (2 at 1.98, 2 at 1.99 and 2 at 2.00 Å) [RhO₆ octahedron, angles 84 to 96°]", "O1": "1 Rh at 1.98 Å, 1 Li at 2.02 Å and 3 Pb (1 at 2.23, 1 at 2.43 and 1 at 2.87 Å)", "O2": "1 Rh at 1.99 Å, 1 Li at 2.08 Å and 2 Pb at 2.22 and 2.34 Å", "O3": "1 Rh at 2.00 Å, 2 Pb at 2.21 and 2.25 Å and 1 Li at 2.39 Å"}, "shortest_distances_of_other_pairs_Å": {"Li–Pb": 3.11, "Pb–Rh": 3.22, "Pb–Pb": 3.56, "Li–Rh": 3.79}, "lowest_mixture_of_other_formulas": [{"formula": "Pb2Rh2O7", "space_group": "Fd-3m", "share_of_atoms": 0.55, "formation_energy_eV_per_atom": -1.11, "structure_is_by_analogy": true}, {"formula": "Li2PbO3", "space_group": "C2/c", "share_of_atoms": 0.3, "formation_energy_eV_per_atom": -1.583, "structure_is_from": "the Materials Project"}, {"formula": "PbO2", "space_group": "P4_2/mnm", "share_of_atoms": 0.15, "formation_energy_eV_per_atom": -0.964, "structure_is_from": "the Materials Project"}], "energy_above_that_mixture_meV_per_atom": 28}, "notes_on_the_results": {"notes": ["With a gap as narrow as this crystal's, r²SCAN can put the wrong valley lowest, as it does in Ge.", "Through its 6 O, Li shares faces with 2 Pb, edges with 2 Pb, and corners with 4 Pb and 6 Rh. Through its 7 O, Pb shares a face with 1 Li, edges with 1 Li, 3 Pb and 3 Rh, and corners with 2 Li, 4 Pb and 1 Rh. Through its 6 O, Rh shares edges with 6 Pb, and corners with 6 Li and 2 Pb.", "No lower state came from starting with parallel spins.", "The band gap is indirect, from the zone-boundary point k = (0.5, 0, 0) to a point near k = (0.1, 0.14, 0.12). The least direct gap lies at a point near k = (0.14, 0.21, −0.02). Here k is in the reciprocal axes of the conventional cell.", "Spin–orbit coupling changes the gap by at most a third, and on average narrows the direct gaps by under a third of the least one, so the bands are taken not to be inverted by it.", "In r²SCAN, a gap as narrow as this crystal's is often half the real one, or less."]}, "run_times": {"relaxation_and_ground_state": ["The learned potential PET-MAD, first guess at the structure, which DFT may not use (20 atoms): 13 s on 4 vCPUs (AMD EPYC).", "r²SCAN single point, 3 runs (20 atoms): from 23 s (90 k-points, light settings) to 35 s (36 k-points, spin-polarised) on 4 vCPUs (Intel Xeon), summing to 82 s.", "r²SCAN single point, 3 runs (20 atoms): from 8 s (90 k-points, spin-polarised, light settings) to 17 s (360 k-points) on 16 vCPUs (Intel Xeon), summing to 36 s.", "r²SCAN relaxation, 2 runs (20 atoms): 13 s (90 k-points, 6 steps) and 15 s (168 k-points, 3 steps) on 16 vCPUs (Intel Xeon).", "r²SCAN single point with band energies, 3 runs (20 atoms, 192 k-points): from 19 s (bands at 109 k-points) to 30 s (bands at 273 k-points) on 16 vCPUs (Intel Xeon), summing to 70 s.", "r²SCAN+SOC single point with band energies, 2 runs (20 atoms, 120 k-points): 21 s (with a search for the band edges over many further k-points) and 57 s (bands at 16 k-points) on 16 vCPUs (Intel Xeon).", "Together these used 63 vCPU-minutes."]}}